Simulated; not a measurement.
{"formula": "NaBeCrSe3", "space_group": "Cmcm", "property": "refractive index and optical absorption", "method": {"name": "r²SCAN by independent particles, moved to HSE06's gap, without excitons, local fields, phonons or spin–orbit coupling", "program": "dft", "known_error": "We have no test on magnets, and in our tests on 54 other crystals with direct gaps over 1.2 eV, it missed the refractive index measured below the gap by 3% on average."}, "notes": ["In a magnet one shift for all transitions is crude, and those within an ion's own shell, which colour many such crystals, are missing.", "HSE06 can open a false gap in a magnetic chalcogenide, pnictide or intermetallic compound of V, Cr, Fe, Co or Ni that is really a metal, or make a real gap far too wide: in one of our tests three times the measured one.", "The onsets share the error of HSE06's gap. In our tests on 44 magnetic insulators of 3d metals, HSE06 missed the measured gap, mostly an edge of absorption, by 0.7 eV on average, and was usually too wide.", "Coordinates of k are in the reciprocal axes of the conventional cell.", "The remaining notes are on the crystal's structure and ground state.", "r²SCAN can choose the wrong magnetic order, or give one to a crystal that really has none."], "caution": "The crystal's structure or ground state is in some doubt; see the notes after the results.", "structure": {"cell": {"a": 3.695, "b": 13.374, "c": 9.804}, "sites": [["Na", "4c", 0, 0.25, 0.25], ["Be", "4c", 0, 0.5331, 0.25], ["Cr", "4a", 0, 0, 0], ["Se", "4c", 0, 0.9314, 0.25], ["Se", "8f", 0, 0.3768, 0.5618]], "relaxed_in": "r²SCAN", "starting_structure": "a calculated one from the Open Quantum Materials Database"}, "values": {"refractive_index_at_long_wavelengths": 2.72, "electronic_permittivity": 7.38, "refractive_index_at_589_nm": 2.95, "refractive_index_at_589_nm_by_polarisation": {"along a": 3.25, "along b": 2.84, "along c": 2.95}, "birefringence_at_long_wavelengths": 0.4, "birefringence_at_589_nm": 0.41, "abbe_number": null, "onset_of_direct_absorption_at_1_per_μm_eV": 1.74, "onset_above_band_gap_eV": 0.1, "onset_of_direct_absorption_at_10_per_μm_eV": 1.83, "direct_absorption_at_589_nm_per_μm": 14, "efficiency_of_an_ideal_solar_cell_0.5_μm_thick_by_direct_absorption_percent": 26.1}, "ground_state": {"method": "r²SCAN", "program": "dft", "energy_above_hull_meV_per_atom": 64, "magnetic_order": "antiferromagnetic"}, "notes_on_the_results": {"notes": ["Every transition is moved up by 0.53 eV, which makes the least direct gap 1.74 eV, as in HSE06. The band gap in HSE06 is 1.64 eV, and without phonons nothing is absorbed between the two.", "The transition across r²SCAN's least direct gap, at the zone-boundary point k = (0, 1, 0), is allowed: its Kane energy 2|p|²/m is 1.29 eV, as a mean over polarisations (0.00 along a, 0.05 along b and 3.8 along c).", "Some polarisation reaches 1 per μm at 1.74 eV, and at 1.96 eV all of them do, a spread of 0.22 eV. By axis, it is first reached at 1.77 eV along a, 1.96 eV along b and 1.74 eV along c.", "Up to 9 eV, the mean ε₂, smoothed by 0.1 eV, has peaks of 5.2 at 2.9 eV, 6.7 at 4.5 eV and 7.8 at 8.2 eV.", "Light of 589 nm lies above the direct gap, so the index there is the real part of a complex one, which we haven't tested and which can change fast with the wavelength. The mean index doesn't rise from 656 nm to 486, where it is 3.29 and 2.93, so it has no Abbe number.", "Sunlight (AM1.5G) offers 24.4 mA/cm² above the band gap of 1.64 eV, of which a film 500 nm thick on a mirror, with no reflection at its front, absorbs 21.2 by direct transitions. With only the radiative loss of a perfect absorber with that gap, a film's efficiency would be 26.1%.", "The remaining notes are on the crystal's structure and ground state.", "Without a U, the gap in r²SCAN of a compound with moments on an open d shell can be several times too narrow."]}, "run_times": {"this_property": ["HSE06 single point with band energies (12 atoms, 48 k-points, bands at 2 k-points, spin-polarised): 45 s on 16 vCPUs (Intel Xeon).", "r²SCAN single point with independent-particle optics (12 atoms, 160 k-points, 40-point k-mesh for the optics, 130 bands, k·p interpolation between the k-points, spin-polarised): 59 s on 16 vCPUs (Intel Xeon).", "r²SCAN single point with independent-particle optics (12 atoms, 160 k-points, 1 k-point for the optics, 28 empty bands, spin-polarised): 38 s on 16 vCPUs (Intel Xeon).", "Together these used 38 vCPU-minutes."]}}